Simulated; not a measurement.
{"formula": "Fe2SbCl8", "space_group": "C2/m", "property": "Bader charges", "method": {"name": "r²SCAN+U+rVV10 (U = 2.5 eV on Fe), with Bader's analysis of the density", "program": "our DFT code", "known_error": "In our tests on over 100 crystals, our DFT code's and VASP's mean charges of an element differed by 0.01 e in the median, and by about 0.3 e at most, in perchlorates, where our DFT code's match a calculation with all the electrons."}, "notes": ["Sites are numbered by element in the order of the structure's list, and are given only where an element's atoms differ by 0.05 e or more.", "A Bader charge is not an oxidation state: in a salt it's usually smaller, and in an alloy it also counts how the atoms share the space.", "Our own script averages the atoms' charges, and gives any maximum of the density on a bond between two like atoms of a non-metal or metalloid to those atoms.", "The values leave out spin–orbit coupling.", "The remaining notes are on the crystal's structure and ground state.", "In our tests on five chlorides and bromides, the gap in r²SCAN with a U was up to 1.5 eV too narrow.", "r²SCAN+U+rVV10 can choose the wrong magnetic order, or give one to a crystal that really has none."], "values": {"mean_charges_e": {"Fe": 1.42, "Sb": 1.76, "Cl": -0.58}, "charges_of_unlike_sites_e": {"Cl1": -0.59, "Cl2": -0.61, "Cl3": -0.55}, "mean_basin_volumes_Å3": {"Fe": 12.5, "Sb": 17.8, "Cl": 31.3}}, "structure": {"cell": {"a": 12.993, "b": 7.312, "c": 6.219, "beta": 94.71}, "sites": [["Fe", "4i", 0.1872, 0, 0.6125], ["Sb", "2a", 0, 0, 0], ["Cl", "4i", 0.1768, 0, 0.2422], ["Cl", "4i", 0.3485, 0, 0.7358], ["Cl", "8j", 0.0874, 0.2295, 0.749]], "relaxed_in": "r²SCAN+U+rVV10 (U = 2.5 eV on Fe)", "starting_structure": "a calculated one from the Alexandria database"}, "ground_state": {"method": "r²SCAN+U+rVV10", "program": "our DFT code", "energy_above_hull_meV_per_atom": 129, "magnetic_order": "antiferromagnetic"}, "run_times": {"this_property": ["Our DFT code, r²SCAN+U+rVV10 single point with Bader charges (22 atoms, 72 k-points, spin-polarised): 29 s on 16 vCPUs (AMD EPYC)."]}}